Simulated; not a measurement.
{"formula": "RbO2H2F", "space_group": "P-42_1m", "property": "band gap under pressure", "method": {"name": "r²SCAN, from cells of slightly less and more volume with the shape and atoms relaxed, at 0 K", "program": "dft", "known_error": "In our tests of r²SCAN on nine mostly stiff crystals without moments, the gap's dE/d ln V was on average 1.0 eV from the measured one and its dE/dP 7 meV per GPa, though a soft crystal's error per GPa can be many times that."}, "notes": ["The remaining notes are on the crystal's structure and ground state.", "The gap in r²SCAN is typically 20 to 30% too narrow, by our tests."], "caution": "Some of these results are doubtful; see the notes after them.", "structure": {"cell": {"a": 12.062, "c": 4.346}, "sites": [["Rb", "2a", 0, 0, 0], ["Rb", "2c", 0, 0.5, 0.2679], ["Rb", "4e", 0.2355, 0.7355, 0.2547], ["O", "8f", 0.0022, 0.2122, 0.3599], ["O", "8f", 0.0083, 0.2179, 0.6937], ["H", "8f", 0.038, 0.7147, 0.7361], ["H", "8f", 0.0682, 0.2585, 0.3007], ["F", "4e", 0.1124, 0.6124, 0.7782], ["F", "4e", 0.3344, 0.8344, 0.7615]], "relaxed_in": "r²SCAN", "starting_structure": "a measured one from the Crystallography Open Database"}, "values": {"gap_slope_with_pressure_meV_per_GPa": 16.0, "gap_slope_with_log_volume_eV": -0.38, "least_direct_gap_slope_with_log_volume_eV": -0.52, "hydrostatic_bulk_modulus_GPa": 24.0}, "ground_state": {"method": "r²SCAN", "program": "dft", "energy_above_hull_meV_per_atom": 146, "band_gap_eV": 4.94, "magnetic_order": "none"}, "notes_on_the_results": {"notes": ["With 2% less and more volume (steps of 0.02 in ln V), and the shape and atoms relaxed, the pressure changes by +0.50 and −0.45 GPa, which is a bulk modulus of 24.0 GPa. Each 1% of volume changes a by 0.28% and c by 0.44%.", "The r²SCAN gap changes by +8 meV when squeezed and by −7 meV when stretched, so dE/d ln V is −0.38 eV and dE/dP is 16.0 meV per GPa.", "The least direct gap changes by +11 meV when squeezed and by −10 meV when stretched, so its dE/d ln V is −0.52 eV and its dE/dP is 21.5 meV per GPa.", "A slope of under 1 eV in the volume is within the method's error, so even its sign is unsure."]}, "run_times": {"this_property": ["r²SCAN relaxation in a fixed cell, 5 runs (48 atoms, 81 k-points): from 16 s (1 step) to 46 s (6 steps) on 16 vCPUs (AMD EPYC), summing to 2.4 min.", "r²SCAN single point with band energies, 3 runs (48 atoms, 16 k-points, bands at 12 k-points): 14 s each on 16 vCPUs (AMD EPYC), summing to 42 s.", "Together these used 50 vCPU-minutes."]}}